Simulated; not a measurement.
{"formula": "C14H10FNOS", "space_group": "P-1", "property": "band gap", "method": {"name": "HSE06, without phonons or spin–orbit coupling, but for the values that name the coupling", "program": "dft", "known_error": ""}, "notes": ["Coordinates of k are in the reciprocal axes of the conventional cell."], "structure": {"cell": {"a": 7.09, "b": 7.056, "c": 12.105, "alpha": 100.07, "beta": 98.43, "gamma": 109.44}, "sites": [["C", "2i", 0.0115, 0.0502, 0.3241], ["C", "2i", 0.0728, 0.4145, 0.1149], ["C", "2i", 0.0557, 0.9875, 0.2182], ["C", "2i", 0.0661, 0.4789, 0.7218], ["C", "2i", 0.0871, 0.5636, 0.8366], ["C", "2i", 0.1308, 0.5889, 0.3462], ["C", "2i", 0.1694, 0.1449, 0.421], ["C", "2i", 0.2681, 0.4856, 0.1841], ["C", "2i", 0.2585, 0.0195, 0.2107], ["C", "2i", 0.3006, 0.5766, 0.3009], ["C", "2i", 0.2947, 0.1376, 0.8772], ["C", "2i", 0.3727, 0.1786, 0.4151], ["C", "2i", 0.4138, 0.1135, 0.308], ["C", "2i", 0.4646, 0.725, 0.482], ["H", "2i", 0.0427, 0.3399, 0.0248], ["H", "2i", 0.1446, 0.9768, 0.6678], ["H", "2i", 0.1357, 0.1914, 0.5037], ["H", "2i", 0.1961, 0.465, 0.6884], ["H", "2i", 0.2897, 0.9695, 0.1277], ["H", "2i", 0.3149, -0.011, 0.8582], ["H", "2i", 0.3437, 0.2229, 0.8129], ["H", "2i", 0.3947, 0.4678, 0.1487], ["H", "2i", 0.3852, 0.2269, 0.9624], ["H", "2i", 0.4295, 0.8619, 0.6994], ["O", "2i", 0.0871, 0.1063, 0.881], ["N", "2i", 0.4859, 0.6564, 0.379], ["S", "2i", 0.2116, 0.6954, 0.4917], ["F", "2i", 0.2765, 0.6306, 0.9069]], "relaxed_in": "r²SCAN+rVV10", "starting_structure": "a measured one from the Crystallography Open Database"}, "values": {"band_gap_eV": 3.3, "gap_type": "indirect", "valence_top_at": "zone-boundary point k = (0, 0, 0.5)", "conduction_bottom_at": "zone-boundary point k = (0, 0.5, −0.5)", "least_direct_gap_eV": 3.36, "least_direct_gap_at": "Γ", "band_gap_with_spin_orbit_eV": 3.3}, "ground_state": {"method": "r²SCAN+rVV10", "program": "dft", "energy_above_hull_meV_per_atom": 245, "band_gap_eV": 2.65, "magnetic_order": "none"}, "notes_on_the_results": {"notes": ["Spin–orbit coupling doesn't change the gap in r²SCAN on this structure, and so is taken not to change HSE06's.", "The remaining notes are on the crystal's structure and ground state.", "Its volume ends 5% smaller than in the measured structure from which it began. The calculation leaves out thermal and zero-point expansion."]}, "run_times": {"this_property": ["HSE06 single point with band energies (56 atoms, 18 k-points, bands at 7 k-points): 57 s on 32 vCPUs (Intel Xeon).", "r²SCAN single point, 2 runs (56 atoms): 6 s (18 k-points) and 16 s (90 k-points) on 16 vCPUs (AMD EPYC).", "r²SCAN single point with band energies, 3 runs (56 atoms, 18 k-points): from 15 s (bands at 66 k-points) to 65 s (bands at 111 k-points) on 16 vCPUs, summing to 97 s.", "r²SCAN+SOC single point with band energies (56 atoms, 18 k-points, with a search for the band edges over many further k-points): 21 s on 16 vCPUs (AMD EPYC).", "Together these used 68 vCPU-minutes.", "Of these, the runs added for a study of the band edges with spin–orbit coupling (methods run: r²SCAN, r²SCAN+SOC) used 37 vCPU-minutes.", "A calculation may also rest on runs that weren't added for it."]}}